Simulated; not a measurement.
{"formula": "Rb2TlBi", "space_group": "P2_1/m", "property": "refractive index and optical absorption", "method": {"name": "r²SCAN with spin–orbit coupling, by independent particles, with the shift that would give HSE06's gap without the coupling, and without excitons, local fields or phonons", "program": "dft", "known_error": "In our tests it missed 15 measured gaps of compounds of Tl, Pb or Bi by 0.4 eV on average, mostly too low, and eight refractive indices were 4% too high."}, "notes": ["Each transition is smeared by 0.1 eV, which limits how well an onset is placed.", "The remaining notes are on the crystal's structure and ground state.", "The ground state's two gaps alone don't show whether spin–orbit coupling has inverted the bands.", "Without spin–orbit coupling, the gap in r²SCAN+rVV10 of a compound of Pb, Bi or Po can be far wider than the real one, as it is in PbTe and Bi₂Te₃.", "With spin–orbit coupling a gap in r²SCAN+rVV10 is usually too narrow, unless the bands are inverted, so it needn't be nearer the real one than the gap without."], "structure": {"cell": {"a": 7.432, "b": 4.839, "c": 10.586, "beta": 109.92}, "sites": [["Rb", "2e", 0.2158, 0.25, 0.428], ["Rb", "2e", 0.7266, 0.25, 0.9256], ["Tl", "2e", 0.6442, 0.25, 0.2837], ["Bi", "2e", 0.1494, 0.25, 0.7839]], "relaxed_in": "r²SCAN+rVV10", "starting_structure": "a guess, made by putting other elements into another crystal's structure, and relaxing or resizing it with learned potentials"}, "values": {"refractive_index_at_long_wavelengths": 4.11, "electronic_permittivity": 16.9, "refractive_index_at_589_nm": 2.51, "refractive_index_at_589_nm_by_polarisation": {"along b": 2.68, "at 40° from c": 1.96, "at 20° from a": 3.06}, "birefringence_at_long_wavelengths": 2.584, "birefringence_at_589_nm": 1.102, "abbe_number": null, "onset_of_direct_absorption_at_1_per_μm_eV": 0.32, "onset_above_band_gap_eV": 0.01, "onset_of_direct_absorption_at_10_per_μm_eV": 1.11, "direct_absorption_at_589_nm_per_μm": 31, "efficiency_of_an_ideal_solar_cell_0.5_μm_thick_by_direct_absorption_percent": 5.2}, "ground_state": {"method": "r²SCAN+rVV10", "program": "dft", "energy_above_hull_meV_per_atom": 0, "magnetic_order": "none"}, "notes_on_the_results": {"notes": ["Every transition is moved up by 0.08 eV, which without the coupling would make the least direct gap 0.63 eV, as in HSE06. The coupling narrows r²SCAN's least direct gap by 0.32 eV, to 0.24 eV, which the shift makes 0.32 eV. It narrows r²SCAN's band gap by 0.27 eV, and the same change turns the 0.57 eV in HSE06 into 0.30 eV.", "Some polarisation reaches 1 per μm at 0.32 eV, and at 0.74 eV all of them do, a spread of 0.42 eV. The first polarisation lies along b and the last at 41° from c, 90° apart.", "Up to 7 eV, the mean ε₂, smoothed by 0.1 eV, has peaks of 8.9 at 0.5 eV and 13 at 1.3 eV.", "Light of 589 nm lies above the direct gap, so the index there is the real part of a complex one, which we haven't tested and which can change fast with the wavelength. The mean index doesn't rise from 656 nm to 486, where it is 2.68 and 2.36, so it has no Abbe number.", "Sunlight (AM1.5G) offers 68.9 mA/cm² above the band gap of 0.30 eV, of which a film 500 nm thick on a mirror, with no reflection at its front, absorbs 68.6. With only the radiative loss of a perfect absorber with that gap, a film's efficiency would be 5.2%.", "Without the coupling, by the same functional and shift, absorption would reach 1 per μm at 0.63 eV, which is 0.06 eV above its band gap of 0.57 eV; the spread between polarisations would be 0.44 eV; at 589 nm the absorption would be 32 per μm and the index 3.06; a film's efficiency would be 17.2%."]}, "run_times": {"this_property": ["r²SCAN single point, 2 runs (8 atoms): 8 s (36 k-points) and 18 s (120 k-points) on 4 vCPUs.", "r²SCAN single point with band energies (8 atoms, 72 k-points, bands at 120 k-points): 8 s on 16 vCPUs (AMD EPYC).", "r²SCAN single point with band energies, 2 runs (8 atoms, 72 k-points): 12 s (bands at 45 k-points) and 20 s (bands at 41 k-points) on 4 vCPUs.", "HSE06 single point with band energies (8 atoms, 50 k-points, bands at 9 k-points): 29 s on 16 vCPUs (Intel Xeon).", "r²SCAN+SOC single point with band energies (8 atoms, 50 k-points, with a search for the band edges over many further k-points): 15 s on 16 vCPUs (AMD EPYC).", "r²SCAN+SOC ground state and band symmetries (8 atoms, 96 k-points): 71 s on 16 vCPUs (Intel Xeon).", "r²SCAN+SOC single point with independent-particle optics (8 atoms, 96 k-points, 768-point k-mesh for the optics, 210 bands): 4.5 min on 16 vCPUs (Intel Xeon).", "r²SCAN single point with independent-particle optics (8 atoms, 96 k-points, 768-point k-mesh for the optics, 105 bands): 64 s on 16 vCPUs (AMD EPYC).", "r²SCAN single point with independent-particle optics (8 atoms, 96 k-points, 48-point k-mesh for the optics, 105 bands, k·p interpolation between the k-points): 82 s on 4 vCPUs (AMD EPYC).", "Together these used 2.2 vCPU-hours."]}}